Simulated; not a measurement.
{"formula": "Li2Cr3(P2O7)2", "space_group": "P-1", "property": "relaxed structure and formation energy", "method": {"name": "r²SCAN+U (U = 1 eV on Cr)", "program": "dft", "known_error": "On oxides and halides with a U in our tests, it missed measured formation enthalpies by 0.03 eV per atom and volumes by 1% on average. Its competing phases and elements may have used any of our builds. Put on one zero, their energies agreed within 0.13 meV per atom in nine of ten, but about one magnetic run in fifty ended in another state."}, "notes": ["The hull is built from a list of measured and predicted phases of these elements, in the same method. Most of those were relaxed by a learned potential and then loosely by DFT, which in a few left the potential's cell as it was.", "The energies of the metals with a U, and of O₂, F₂ and Cl₂, each have a shift that is fitted to measured formation enthalpies.", "A label such as Cr1 counts that element's sites, in the structure's order.", "The formation energy is relative to bcc Li, Cr's fitted energy, black P (measured enthalpies usually start from red P or else from white P, which lies higher) and O₂'s fitted energy.", "Its gap is called direct or indirect in the zone of the magnetic cell, which is twice as large as the crystal's primitive cell and folds its bands.", "In our tests on oxides, the gap in r²SCAN with a U missed measured ones by 0.5 eV on average, and was about as often too wide as too narrow.", "r²SCAN+U can choose the wrong magnetic order, or give one to a crystal that really has none."], "caution": "Some of these results are doubtful; see the notes after them.", "values": {"formation_energy_eV_per_atom": -2.395, "energy_above_hull_meV_per_atom": 58, "band_gap_eV": 2.81, "gap_is_direct": false, "least_direct_gap_eV": 2.82, "density_g_per_cm3": 3.29, "volume_Å3_per_atom": 11.36, "magnetic_order": "antiferromagnetic", "kind_of_order_is_decided_in_this_method": true, "net_moment_μB_per_formula_unit": 0.0, "dimensions_of_bonding": 3, "is_polar": false, "nearest_neighbours_Å": {"P–O": 1.5, "Li–O": 1.99, "Cr–O": 2.02}, "neighbours": {"Li": "5 O at 1.99 to 2.34 Å", "Cr1": "6 O (2 at 2.04, 2 at 2.06 and 2 at 2.84 Å) [CrO₄ square; 2 more O at 3.04 Å]", "Cr2": "5 O (4 at 2.02 to 2.06 and 1 at 2.50 Å)", "P1 and P2": "4 O at 1.50 to 1.62 Å", "O1 and O4": "1 P at 1.51 to 1.52 Å, 1 Cr at 2.04 to 2.06 Å and 1 Li at 2.22 to 2.34 Å", "O2": "1 P at 1.55 Å and 2 Cr at 2.04 and 2.06 Å", "O3": "2 P at 1.60 and 1.62 Å (137° apart)", "O5": "1 P at 1.52 Å, 1 Cr at 2.02 Å and 1 Li at 2.07 Å", "O6": "1 P at 1.52 Å, 2 Cr at 2.02 and 2.84 Å and 1 Li at 2.08 Å", "O7": "1 P at 1.50 Å, 1 Li at 1.99 Å and 1 Cr at 2.50 Å"}, "shortest_distances_of_other_pairs_Å": {"Cr–P": 3.13, "Cr–Cr": 3.17, "Li–Cr": 3.29, "Li–Li": 3.71}, "lowest_mixture_of_other_formulas": [{"formula": "LiCrP2O7", "space_group": "P2_1", "share_of_atoms": 0.67, "formation_energy_eV_per_atom": -2.537, "structure_is_from": "the Materials Project"}, {"formula": "Li3Cr2(PO4)3", "space_group": "R-3", "share_of_atoms": 0.174, "formation_energy_eV_per_atom": -2.554, "structure_is_from": "the Materials Project"}, {"formula": "Cr2O3", "space_group": "R-3c", "share_of_atoms": 0.13, "formation_energy_eV_per_atom": -2.375, "structure_is_from": "the Materials Project"}, {"formula": "P", "share_of_atoms": 0.026}], "energy_above_that_mixture_meV_per_atom": 58}, "structure": {"cell": {"a": 6.002, "b": 6.573, "c": 7.33, "alpha": 74.8, "beta": 77.31, "gamma": 71.27}, "sites": [["Li", "2i", 0.3804, 0.9687, 0.2993], ["Cr", "1a", 0, 0, 0], ["Cr", "2i", 0.2185, 0.4876, 0.3319], ["P", "2i", 0.1743, 0.7458, 0.6662], ["P", "2i", 0.3556, 0.3181, 0.9293], ["O", "2i", 0.0002, 0.0564, 0.2639], ["O", "2i", 0.0581, 0.6469, 0.5541], ["O", "2i", 0.2097, 0.5688, 0.8654], ["O", "2i", 0.2475, 0.1668, 0.8749], ["O", "2i", 0.344, 0.2868, 0.1432], ["O", "2i", 0.3927, 0.7099, 0.1799], ["O", "2i", 0.4087, 0.7744, 0.5567]], "relaxed_in": "r²SCAN+U (U = 1 eV on Cr)", "before_relaxation": {"source": "a calculated one from the Materials Project", "space_group": "P-1", "cell": {"a": 6.092, "b": 6.648, "c": 7.465, "alpha": 75.27, "beta": 77.54, "gamma": 71.7}, "sites": [["Li", "2i", 0.3853, 0.9731, 0.3005], ["Cr", "1a", 0, 0, 0], ["Cr", "2i", 0.2195, 0.4885, 0.3303], ["P", "2i", 0.1746, 0.7464, 0.6674], ["P", "2i", 0.3538, 0.3206, 0.926], ["O", "2i", 0.0018, 0.0594, 0.2623], ["O", "2i", 0.062, 0.644, 0.5563], ["O", "2i", 0.2128, 0.5709, 0.8639], ["O", "2i", 0.2411, 0.1731, 0.8714], ["O", "2i", 0.3439, 0.2901, 0.1372], ["O", "2i", 0.3967, 0.7114, 0.1827], ["O", "2i", 0.4056, 0.7808, 0.5607]]}}, "notes_on_the_results": {"notes": ["DFT reaches this structure both by itself and after a learned potential has taken the relaxation's first steps. No distortion of lower symmetry was looked for, except any that an order of spins or orbitals brings, so the crystal may be unstable against one.", "Through its 5 O, Li shares edges with 1 Cr and 1 P, and corners with 4 Cr and 3 P. Through its 6 O, Cr1 shares edges with 2 Li, and corners with 2 Li, 2 Cr (Cr–O–Cr 95°) and 6 P. Through its 5 O, Cr2 shares an edge with 1 Cr, and corners with 3 Li, 1 Cr (Cr–O–Cr 95°) and 5 P. Through its 4 O, P1 shares corners with 2 Li, 4 Cr and 1 P (P–O–P 137°). Through its 4 O, P2 shares an edge with 1 Li, and corners with 1 Li, 4 Cr and 1 P (P–O–P 137°).", "No other structure of this formula was found to lie lower.", "Occupations of the d shells' natural orbitals, out of 1 for each spin, with U = 1 eV on Cr: Cr1, majority 0.99 × 2, 0.98, 0.95, 0.21 and minority 0.15, 0.05 × 2, 0.04, 0.03; Cr2, majority 0.99 × 3, 0.95, 0.21 and minority 0.15, 0.06, 0.05, 0.04, 0.03.", "The electrons with a U may settle in several states, and this is the lowest that a search found in this cell."]}, "run_times": {"relaxation_and_ground_state": ["The learned potential PET-OMat, first guess at the structure, which DFT may not use (23 atoms): 9 s on 4 vCPUs (Intel Xeon).", "r²SCAN+U single point, 31 runs (spin-polarised): from 9 s (23 atoms, 36 k-points) to 1.7 min (23 atoms, 180 k-points) on 16 vCPUs (Intel Xeon), summing to 12 min.", "r²SCAN+U search for the lowest filling of the orbitals, 2 runs (23 atoms, 12 k-points, spin-polarised, light settings): 68 to 70 s each on 4 vCPUs (Intel Xeon).", "r²SCAN+U search for the lowest filling of the orbitals (46 atoms, 6 k-points, spin-polarised, light settings): 16 s on 16 vCPUs (Intel Xeon).", "r²SCAN+U relaxation, 3 runs (spin-polarised): from 27 s (23 atoms, 36 k-points, 8 steps) to 5.6 min (46 atoms, 90 k-points, 8 steps) on 16 vCPUs (Intel Xeon), summing to 7.4 min.", "r²SCAN+U single point with band energies, 3 runs (46 atoms, 90 k-points, spin-polarised): from 75 s (bands at 15 k-points) to 4.2 min (bands at 85 k-points) on 16 vCPUs (Intel Xeon), summing to 7.8 min.", "Together these used 7.5 vCPU-hours."]}}